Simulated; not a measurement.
{"formula": "Mg2Ga2SeS4", "space_group": "P-3m1", "property": "point defect", "of": {"defect": "Ga vacancy"}, "method": {"name": "r²SCAN+rVV10 supercell at one k-point, searched from several starting structures in PBEsol, corrected for its size, and set against HSE06's band edges", "program": "VASP 6.6.1, with our DFT code for the band edges and the permittivity, and pydefect 0.10.1 for the correction", "known_error": "This sort of defect wasn't checked systematically, but donors' levels deeper than 0.1 eV were 0.4 eV from measured ones on average, and anion vacancies' 0.6 eV, and localised holes were up to 0.8 eV too deep; formation energies were 0.5 eV off for Schottky and Frenkel pairs, nearly all in halides, and a like calculation of neutral oxygen vacancies was 0.8 eV off."}, "notes": ["Charges from +1 to −3 were calculated, in a supercell of 63 atoms whose images lie 9.9 Å apart. There, at one mean-value k-point, away from Γ, VASP relaxed 19 defect structures with PBEsol, and then, with r²SCAN+rVV10, the best at each charge that the defect held. A relaxation stops, often at its first step in the second functional, once it is predicted to gain under 4 meV more in the first or 8 meV in the second, and that gain is counted. One that runs out of steps may have up to 50 meV left. The size correction (after Kumagai and Oba) uses a static permittivity of 7.3 to 10.8 by axis.", "At a charge of −1 or above, the vacancy's holes can bond the anions around it in many ways. So further starting structures brought those anions together, or moved one towards the empty site. The most promising new structures, if any, were also relaxed in r²SCAN+rVV10, and count where it finds them clearly lower. A still lower one isn't ruled out."], "caution": "Some of these results are doubtful; see the notes after them.", "structure": {"cell": {"a": 3.734, "c": 15.343}, "sites": [["Mg", "2d", "1/3", "2/3", 0.1056], ["Ga", "2d", "1/3", "2/3", 0.6661], ["Se", "1a", 0, 0, 0], ["S", "2d", "1/3", "2/3", 0.3971], ["S", "2d", "1/3", "2/3", 0.8084]], "relaxed_in": "r²SCAN+rVV10", "starting_structure": "a calculated one, made by putting other elements into a structure from the Materials Project or the Crystallography Open Database and relaxing it with the learned potential PET-OMat"}, "values": {"host_band_gap_eV": 1.34, "stable_charges": [0, -1, -2, -3], "further_charges_may_be_stable": true, "transition_levels": [{"charges": "0/-1", "above_valence_band_eV": null, "below_conduction_band_eV": null}, {"charges": "-1/-2", "above_valence_band_eV": null, "below_conduction_band_eV": null}, {"charges": "-2/-3", "above_valence_band_eV": 0.92, "below_conduction_band_eV": 0.42, "kind": "hole localised at the defect"}], "formation_energy_with_fermi_level_at_valence_band_top_eV": {"+1": 2.3, "0": null, "-1": 2.29, "-2": 2.69, "-3": 3.61}, "formation_energy_with_fermi_level_in_mid_gap_eV": 1.35, "growth_for_these_energies": {"favours_the_defect": "most", "chemical_potentials_from_elements_at_0_K_eV": {"Ga": -1.84}, "in_equilibrium_with": ["the phases into which the crystal would decompose, in its place", "elemental Se", "solid MgS from the Materials Project", "solid MgGa₂S₄ from the Materials Project", "solid Mg₃Ga₄Se₄S₅ from our own calculations"]}, "opposite_growth": {"chemical_potentials_from_elements_at_0_K_eV": {"Ga": -0.42}, "in_equilibrium_with": ["the phases into which the crystal would decompose, in its place", "solid MgS from the Materials Project", "solid MgGa₂S₄ from the Materials Project", "solid GaS from the Materials Project"], "adds_to_formation_energy_eV": 1.42}, "unpaired_electrons": {"-1": 0, "-2": 1, "-3": 0}, "capture_of_a_carrier": {"charge_before": -2, "captures": "electron", "zero_phonon_line_eV": 0.42, "relaxation_energy_eV": 0.51, "mean_phonon_energy_meV": 29, "huang_rhys_factor": 17.7, "classical_barrier_to_nonradiative_capture_eV": 0.0, "emission_peak_if_radiative_eV": null, "emission_width_at_300_K_eV": null}}, "ground_state": {"method": "r²SCAN+rVV10", "program": "our DFT code", "energy_above_hull_meV_per_atom": 42, "magnetic_order": "none"}, "notes_on_the_results": {"notes": ["Aligned by the mean electrostatic potential, HSE06's valence-band top lies 0.27 eV below r²SCAN+rVV10's, and its conduction-band bottom 0.19 eV above r²SCAN+rVV10's, whose gap is 0.88 eV with the supercell's settings. Unless it is said below, a deep level stays put while those edges move, so its depth changes by that edge's shift.", "The level (0/−1) isn't settled: at a charge of 0, its hole might trap itself in so polar a crystal, and no distortion that would trap it was calculated. The level (−1/−2) isn't settled, since if the localised hole comes out too deep, it comes out too near the valence band. The crossing (−1/−3) doesn't depend on that, and lies 0.66 eV above the valence-band top. At the level (−2/−3) the hole is localised on a single S (one with 3 Mg neighbours). Its energy is taken from the orbital that it empties, in the distorted cell with that orbital filled, since r²SCAN would spread it out, and moves with the valence-band top from r²SCAN to HSE06. It isn't known whether the defect can turn positive.", "At a charge of −3, its 4 nearest S (at first 2.18 to 2.36 Å away) move by up to 0.2 Å outwards and 0.1 Å inwards. At a charge of −1, one S atom nearby moves 1.1 Å towards the site, and then has 1 S at 2.08 Å and 2 Ga at 2.44 Å, while one other S atom moves 0.7 Å towards the site. At a charge of −2 the defect has the localised hole. 69% of its orbital is on one S. The S's 3 bonds to Mg, of 2.37 Å, lengthen by 0.08 Å.", "At a charge of +1 it or the atoms near it can rearrange, but the best such structure that was found misses being stable by 0.17 eV where it comes nearest: one S atom nearby moves 1.9 Å, into the empty site, and then has 2 S at 2.11 Å.", "These energies put the crystal 42 meV per atom above its competing phases of other formulas, so it is taken as level with them, which narrows the chemical potentials' range or fixes them.", "At a charge of −2 the defect can capture an electron from the conduction-band bottom, which frees 0.42 eV. The atoms then move, by 2.5 amu^½ Å in mass-weighted distance, and give 0.51 eV to phonons, which is more than that, so it gives off no light. Of that relaxation, 0.18 eV is the correction for the cell's size, mostly for the ions' polarisation beyond it. The motion and its forces are only those within the cell. By the forces that set off that motion, the phonons' mean energy is 29 meV, and so the Huang–Rhys factor is 18. The two states' parabolas cross 0.00 eV up, which is the classical barrier to capture without light. Any error in HSE06's gap passes into these energies. Stiff modes rule the phonons' mean energy, so the Huang–Rhys factor is a lower bound. In our tests in GaN, this method's emission peaks were 0.15 to 0.9 eV too low.", "These further numbers aren't settled. With a calculated band mass of 1.1 free-electron masses, a hydrogen-like model would bind the hole at a charge of 0 by roughly 0.16 eV.", "These numbers aren't settled, and are only for information. With the Fermi level at the valence-band top, the formation energy came out at 2.12 eV or less at a charge of 0. A bound isn't a run's energy, but that of the next charge with a weakly bound carrier added. Counted from the valence-band top, the runs put the level (−1/−2) at 0.40 eV.", "With the Fermi level less than 0.14 eV below the conduction-band bottom its energy is below zero, so it would form until it had pushed the Fermi level back.", "The size correction reaches 1.9 eV, so the energy at a charge of −3 is less sure. The charge −2 is stable by only 0.26 eV, which is within this method's error, so it may not be stable at all. Only the nearest neighbours are listed, so longer bonds may be left out.", "The remaining notes are on the crystal's structure and ground state.", "At its size, the gap in r²SCAN+rVV10 is typically 20 to 40% too narrow, by our tests, and can be under half the real one."]}, "run_times": {"this_property": ["Our DFT code, r²SCAN single point (9 atoms, 72 k-points): 4 s on 4 vCPUs (Intel Xeon 6975P-C).", "Our DFT code, r²SCAN single point (9 atoms, 300 k-points): 3 s on 16 vCPUs (AMD EPYC).", "Our DFT code, r²SCAN single point with band energies, 3 runs (9 atoms, 144 k-points): from 10 s (bands at 4 k-points) to 38 s (bands at 95 k-points) on 4 vCPUs, summing to 61 s.", "Our DFT code, HSE06 single point (9 atoms, 98 k-points): 23 s on 16 vCPUs (Intel Xeon).", "Our DFT code, r²SCAN DFPT Γ-point phonons, permittivity and Born charges with their ground state (9 atoms, 144 k-points, 432-point k-mesh for the density and further k-points of its own for the field's response): 3.1 min on 4 vCPUs (Intel Xeon 6975P-C).", "pydefect, finite-size charge corrections, 25 runs: 2 to 3 s each on 4 vCPUs, summing to 54 s.", "Its runs, timed or not, include those on the perfect crystal, and any on an element, but not those behind its hull of competing phases."]}}